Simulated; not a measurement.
{"formula": "Y2NBrCl", "space_group": "P3m1", "property": "relaxed structure and formation energy", "method": {"name": "r²SCAN+rVV10", "program": "dft", "known_error": "On layered crystals in our tests, it missed measured formation enthalpies by 0.08 eV per atom and volumes by 1.9% on average. Its competing phases and elements may have used any of our builds. Put on one zero, their energies agreed within 0.13 meV per atom in nine of ten, but about one magnetic run in fifty ended in another state."}, "notes": ["A learned potential took the relaxation's first steps, and DFT finished it. No distortion of lower symmetry was looked for, except any that an order of spins or orbitals brings, so the crystal may be unstable against one.", "The hull is built from a list of measured and predicted phases of these elements, in the same method. Most of those were relaxed by a learned potential and then loosely by DFT, which in a few left the potential's cell as it was.", "In our tests the cohesive energies of 22 transition metals missed by 0.4 eV per atom on average, and a compound carries its elements' errors in proportion.", "The states at the Fermi level are averaged over about 0.1 eV.", "A label such as Y1 counts that element's sites, in the structure's order.", "Our list of phases has no other structure of this formula, so none was compared."], "structure": {"cell": {"a": 3.616, "c": 9.414}, "sites": [["Y", "1a", 0, 0, 0], ["Y", "1b", "1/3", "2/3", 0.2742], ["N", "1c", "2/3", "1/3", 0.1361], ["Br", "1a", 0, 0, 0.4809], ["Cl", "1b", "1/3", "2/3", 0.8132]], "relaxed_in": "r²SCAN+rVV10", "before_relaxation": {"source": "a calculated one from the Open Quantum Materials Database", "space_group": "P3m1", "cell": {"a": 3.637, "c": 9.673}, "sites": [["Y", "1a", 0, 0, 0], ["Y", "1b", "1/3", "2/3", 0.2685], ["N", "1c", "2/3", "1/3", 0.1332], ["Br", "1a", 0, 0, 0.4709], ["Cl", "1b", "1/3", "2/3", 0.8173]]}}, "values": {"formation_energy_eV_per_atom": -2.163, "energy_above_hull_meV_per_atom": 2, "cohesive_energy_eV_per_atom": 5.42, "band_gap_eV": 0.0, "states_at_fermi_level_per_eV_per_atom": 0.27, "unenhanced_sommerfeld_coefficient_mJ_per_K2_per_mol_of_atoms": 0.63, "density_g_per_cm3": 4.79, "volume_Å3_per_atom": 21.32, "magnetic_order": "none", "dimensions_of_bonding": 2, "is_polar": true, "nearest_neighbours_Å": {"Y–N": 2.45, "Y–Cl": 2.73, "Y–Br": 2.85}, "neighbours": {"Y1": "3 N at 2.45 Å, 3 Cl at 2.73 Å and 3 Y at 3.32 Å [YN₃Cl₃ octahedron, angles 83 to 95°]", "Y2": "3 N at 2.46 Å, 3 Br at 2.85 Å and 3 Y at 3.32 Å [YN₃Br₃ octahedron, angles 79 to 95°]", "N": "6 Y (3 at 2.45 and 3 at 2.46 Å)", "Br": "3 Y at 2.85 Å", "Cl": "3 Y at 2.73 Å"}, "lowest_mixture_of_other_formulas": [{"formula": "Y2NBr2", "space_group": "R-3m", "share_of_atoms": 0.5, "formation_energy_eV_per_atom": -2.003, "structure_is_from": "our own calculations"}, {"formula": "Y2NCl2", "space_group": "P-3m1", "share_of_atoms": 0.5, "formation_energy_eV_per_atom": -2.327, "structure_is_by_analogy": true}], "energy_above_that_mixture_meV_per_atom": 2}, "notes_on_the_results": {"notes": ["Through its 3 N and 3 Cl, Y1 shares edges with 9 Y, and corners with 3 Y (Y–N–Y 180°). Through its 3 N and 3 Br, Y2 shares edges with 9 Y, and corners with 3 Y (Y–N–Y 180°).", "The strongest bonds, judged by their lengths, form layers, and the shortest contact between those is Br–Cl at 3.76 Å.", "The formation energy is relative to hcp Y (ferromagnetic in r²SCAN+rVV10, unlike the real metal; the moments lower that metal by about 40 meV per Y atom), N₂ molecules, solid Br₂ and Cl₂ molecules.", "The relaxed crystal is itself among the listed phases, one from OQMD.", "No lower state came from starting with parallel spins."]}, "run_times": {"relaxation_and_ground_state": ["The learned potential PET-MAD, first guess at the structure, which DFT may not use (5 atoms): 8 s on 4 vCPUs (Intel Xeon).", "r²SCAN+rVV10 single point, 4 runs (5 atoms): from 8 s (400 k-points, light settings) to 15 s (400 k-points, spin-polarised, light settings) on 4 vCPUs (Intel Xeon), summing to 48 s.", "r²SCAN+rVV10 relaxation (5 atoms, 400 k-points, 7 steps): 17 s on 4 vCPUs (Intel Xeon).", "r²SCAN+rVV10 relaxation (5 atoms, 900 k-points, 5 steps): 17 s on 16 vCPUs (Intel Xeon).", "r²SCAN+rVV10 single point with band energies (5 atoms, 605 k-points, bands at 202 k-points): 21 s on 4 vCPUs (Intel Xeon).", "Together these used 11 vCPU-minutes."]}}